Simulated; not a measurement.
{"formula": "ErAu2", "space_group": "I4/mmm", "property": "Bader charges", "method": {"name": "r²SCAN, with Bader's analysis of the density", "program": "our DFT code", "known_error": "In our tests on ten compounds of lanthanides with 4f in the core, our DFT code's charge on the lanthanide was 0.03 to 0.08 e higher than VASP's, and no other element's differed by more."}, "notes": ["A Bader charge is not an oxidation state: in a salt it's usually smaller, and in an alloy it also counts how the atoms share the space.", "Our own script averages the atoms' charges, and gives any maximum of the density on a bond between two like atoms of a non-metal or metalloid to those atoms.", "Electrons between the atoms, as in an electride, count as an atom's unless the density has a maximum there.", "The values leave out spin–orbit coupling.", "The remaining notes are on the crystal's structure and ground state.", "Er is calculated as trivalent, with its 4f electrons held in the core, so their moment and levels are left out. Its PAW file is pslibrary's, regenerated with an added f projector that was set by agreement with VASP.", "The ground state's values with spin–orbit coupling are our DFT code's without it, plus the changes that VASP finds in r²SCAN, since our DFT code can't add it with our PAW files that hold 4f electrons in the core."], "values": {"mean_charges_e": {"Er": 1.73, "Au": -0.87}, "mean_basin_volumes_Å3": {"Er": 14.4, "Au": 23.1}}, "structure": {"cell": {"a": 3.686, "c": 8.933}, "sites": [["Er", "2a", 0, 0, 0], ["Au", "4e", 0, 0, 0.3354]], "relaxed_in": "r²SCAN", "starting_structure": "a measured one from the Crystallography Open Database"}, "ground_state": {"method": "r²SCAN", "program": "our DFT code", "energy_above_hull_meV_per_atom": 0, "magnetic_order_without_4f_moments": "none"}, "run_times": {"this_property": ["Our DFT code, r²SCAN single point with Bader charges (3 atoms, 3,888 k-points): 12 s on 4 vCPUs (AMD EPYC)."]}}